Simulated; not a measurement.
{"formula": "La2GeS5", "space_group": "P2_1/c", "property": "band gap", "method": {"name": "HSE06, without phonons or spin–orbit coupling, but for the values that name the coupling", "program": "dft", "known_error": "In our tests on 150 semiconductors to which it gave 1 to 4 eV, HSE06 missed the measured gap by 0.3 eV on average, and was up to about 1 eV too narrow in ionic ones."}, "notes": ["HSE06's band edges were sought on its k-mesh, at points where the ground state's bands lie at or near their edges, and where its own levels pointed to a narrower gap. So a place that symmetry doesn't fix is usually taken from those bands, and is only rough.", "Coordinates of k are in the reciprocal axes of the conventional cell.", "The remaining notes are on the crystal's structure and ground state.", "A crystal with this formula and space group has been made, but this one began from another, predicted structure, and needn't have the same arrangement of atoms."], "caution": "The crystal's structure or ground state is in some doubt; see the notes after the results.", "structure": {"cell": {"a": 11.561, "b": 8.664, "c": 8.617, "beta": 108.38}, "sites": [["La", "4e", 0.0271, 0.127, 0.2329], ["La", "4e", 0.3736, 0.1352, 0.0502], ["Ge", "4e", 0.3062, 0.5854, 0.0271], ["S", "4e", 0.111, 0.616, 1.0038], ["S", "4e", 0.111, 0.119, 0.944], ["S", "4e", 0.2921, 0.0947, 0.3333], ["S", "4e", 0.3707, 0.7021, 0.4476], ["S", "4e", 0.4206, 0.0593, 0.7327]], "relaxed_in": "r²SCAN+rVV10", "starting_structure": "a calculated one from the Alexandria database"}, "values": {"band_gap_eV": 3.02, "gap_type": "indirect", "valence_top_at": "Γ", "conduction_bottom_at": "near k = (0.44, 0.45, 0.04)", "least_direct_gap_eV": 3.16, "least_direct_gap_at": "near k = (0, 0.31, 0)", "band_gap_with_spin_orbit_eV": 3.02}, "ground_state": {"method": "r²SCAN+rVV10", "program": "dft", "energy_above_hull_meV_per_atom": 64, "band_gap_eV": 2.38, "magnetic_order": "none"}, "notes_on_the_results": {"notes": ["Spin–orbit coupling doesn't change the gap in r²SCAN on this structure, and so is taken not to change HSE06's.", "The remaining notes are on the crystal's structure and ground state.", "The crystal lies 64 meV per atom above another structure of this formula, a measured one (COD 2107098) in space group P2_1/c too but with its atoms arranged differently."]}, "run_times": {"this_property": ["HSE06 single point with band energies (32 atoms, 12 k-points, bands at 9 k-points): 2.2 min on 32 vCPUs (Intel Xeon).", "r²SCAN single point (32 atoms, 18 k-points): 46 s on 4 vCPUs (Intel Xeon).", "r²SCAN single point (32 atoms, 54 k-points): 46 s on 16 vCPUs (Intel Xeon).", "r²SCAN single point with band energies, 3 runs (32 atoms, 18 k-points): from 26 s (bands at 40 k-points) to 68 s (bands at 60 k-points) on 16 vCPUs, summing to 2.0 min.", "r²SCAN+SOC single point with band energies (32 atoms, 18 k-points, with a search for the band edges over many further k-points): 52 s on 16 vCPUs (AMD EPYC).", "Together these used 2.2 vCPU-hours.", "Of these, the runs added for a study of the band edges with spin–orbit coupling (methods run: r²SCAN, r²SCAN+SOC) used 62 vCPU-minutes.", "A calculation may also rest on runs that weren't added for it."]}}